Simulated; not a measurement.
{"formula": "Na2WO4", "space_group": "Fd-3m", "property": "the electronic and static permittivities, Born charges and optical vibrations at Γ", "method": {"name": "the dielectric response, starting from the crystal as relaxed in BLYP", "program": "our DFT code", "run_in": "BLYP", "as_run": ["Our DFT code calculated the response to a field and the vibrations at Γ by perturbation theory in BLYP, for the relaxed crystal."], "by_quantity": ["birefringence: BLYP, of the electrons alone, at long wavelengths; in size", "refractive index: BLYP, of the electrons alone, at long wavelengths"], "in_general": "Perturbation theory gives the electronic permittivity and, except in most magnets, the Born charges. Where it can't take the ground state's functional, another stands in. Harmonic vibrations give the ions' part. Against measurements, r²SCAN's electronic permittivity was typically 5% off (HSE06's 2%), at worst 31% high or 66% low, and the top frequency 3%. Across 120 crystals, r²SCAN's static permittivity was typically 4% off below 20, and 21% above. Our DFT code gives the electrons' response and force constants. A repeat uses VASP. Our own scripts take slopes where runs give only forces or Berry phases, impose symmetry and sum rules, find the modes, and apply Gonze and Lee's formulas."}, "notes": ["Our DFT code calculated the response to a field and the vibrations at Γ by perturbation theory in BLYP, for the relaxed crystal."], "values": {"electronic_permittivity": 2.75, "static_permittivity": 6.6, "refractive_index": 1.658, "birefringence": 0, "lowest_optical_vibration_at_Γ_in_cm⁻¹": 85, "highest_vibration_at_Γ_without_the_longitudinal_shift_in_cm⁻¹": 887, "highest_vibration_at_Γ_with_the_longitudinal_shift_in_cm⁻¹": 887}, "structure": {"origin_choice": 2, "cell": {"a": 9.314}, "sites": [["Na", "16c", 0, 0, 0], ["W", "8b", 0.375, 0.375, 0.375], ["O", "32e", 0.2629, 0.2629, 0.2629]], "relaxed_in": "BLYP", "starting_structure": "a measured one from the Crystallography Open Database"}, "notes_on_the_results": {"notes": ["Electronic permittivity ε∞, with the ions held: 2.75. Well below the gap and above the vibrations, the mean gives a refractive index of 1.658.", "Born charges in e, as means over directions: Na +1.25 (principal values +0.79, +1.49 and +1.49), W +3.12, O −1.41 (principal values −2.50, −0.86 and −0.86).", "Static permittivity, with the ions free and the cell held: 6.63. Of the 3.88 that the ions add to the mean, 1.76 comes from the vibration at 148 cm⁻¹ (kinetic energy 84% Na and 14% W), 1.01 from that at 200 cm⁻¹ (97% Na) and 0.65 from that at 283 cm⁻¹ (87% O). The polar vibrations' mean frequency, weighted by what each adds and taken over inverse squares, is 184 cm⁻¹.", "Optical vibrations at Γ, without the longitudinal shift, in cm⁻¹: 85 (×3), 117 (×3), 148* (×3), 158 (×3), 178 (×2), 200* (×3), 211 (×3), 264, 283* (×3), 300 (×2), 362 (×3), 365 (×2), 770 (×3), 785* (×3), 882, 887. Those marked * are infrared-active. The lowest one's kinetic energy is 81% W and 19% O, and the highest one's 100% O. With the field that a long polar wave brings, the polar vibrations reach 852 cm⁻¹ at most, so the highest frequency is still the 887 of one that isn't polar."]}, "run_times": {"this_calculation": ["Our DFT code, BLYP DFPT Γ-point phonons, permittivity and Born charges with their ground state (14 atoms, 4×4×4 k-mesh): 1.7 min on 4 vCPUs (Intel Xeon)."]}}